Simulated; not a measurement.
{"formula": "Hg2BrF", "space_group": "Cm", "property": "electric field gradients and quadrupole couplings", "method": {"name": "r²SCAN+rVV10", "program": "dft", "known_error": "These runs use's own PAW data, which differ from the ground state's."}, "notes": ["The gradients are for atoms at rest. Vzz is the tensor's principal value of largest size. A coupling is the size of eQVzz/h, for the isotope's tabulated quadrupole moment Q (Stone, IAEA, INDC(NDS)-0833, 2021). A site's number counts its element's sites in the structure's order.", "Spin–orbit coupling is left out, which can move the gradients at and beside Hg. In our tests it moved some heavy elements' by next to nothing, and Bi's in Bi₂Se₃ by over half.", "The remaining notes are on the crystal's structure and ground state.", "The gap of a halide in r²SCAN+rVV10 is typically 25 to 35% too narrow, by our tests."], "caution": "The crystal's structure or ground state is in some doubt; see the notes after the results.", "values": {"sites": {"Hg1": {"Vzz_1e21_V_per_m2": -44.9, "asymmetry": 0.16, "Vzz_axis": "towards a neighbouring F", "isotope": "201Hg", "quadrupole_coupling_size_MHz": 420, "highest_NQR_line_MHz": 211}, "Hg2": {"Vzz_1e21_V_per_m2": -46.7, "asymmetry": 0.15, "Vzz_axis": "along its bonds to Br and Hg", "isotope": "201Hg", "quadrupole_coupling_size_MHz": 437, "highest_NQR_line_MHz": 219}, "Br": {"Vzz_1e21_V_per_m2": 22.3, "asymmetry": 0.23, "isotope": "79Br", "quadrupole_coupling_size_MHz": 167, "highest_NQR_line_MHz": 84.1}, "F": {"Vzz_1e21_V_per_m2": 9.46, "asymmetry": 0.43}}}, "structure": {"cell": {"a": 11.509, "b": 4.071, "c": 4.58, "beta": 104.28}, "sites": [["Hg", "2a", 0, 0, 0], ["Hg", "2a", 0.229, 0, 0.1576], ["Br", "2a", 0.4481, 0, 0.4784], ["F", "2a", 0.8079, 0, 0.915]], "relaxed_in": "r²SCAN+rVV10", "starting_structure": "a calculated one from the Alexandria database"}, "ground_state": {"method": "r²SCAN+rVV10", "program": "dft", "energy_above_hull_meV_per_atom": 74, "magnetic_order": "none"}, "notes_on_the_results": {"notes": ["We haven't compared a gradient at Hg1 and Hg2 with measurement, so the known error doesn't cover it.", "The remaining notes are on the crystal's structure and ground state.", "Another structure of this formula, one from Alexandria in space group Cm too but with its atoms arranged differently, lies 15 meV per atom below the crystal."]}, "run_times": {"this_property": ["r²SCAN+rVV10 single point with electric field gradients (4 atoms, 360 k-points): 29 s on 4 vCPUs (Intel Xeon)."]}}